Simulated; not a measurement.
{"formula": "OsGa3", "space_group": "P4_2/mnm", "property": "point defect", "of": {"defect": "interstitial H"}, "method": {"name": "r²SCAN supercell at one k-point, searched from several starting structures in PBEsol, corrected for its size, and set against HSE06's band edges", "program": "VASP 6.6.1, with our DFT code for the band edges and the permittivity, and pydefect 0.10.1 for the correction", "known_error": "Hydrogen's levels were 0.07 eV from measured ones on average in eight semiconductors; formation energies were 0.5 eV off for Schottky and Frenkel pairs, nearly all in halides, and a like calculation of neutral oxygen vacancies was 0.8 eV off."}, "notes": ["Charges from +1 to −1 were calculated, in a supercell of 64 atoms whose images lie 11.4 Å apart. There, at one mean-value k-point, away from Γ, VASP relaxed ten defect structures with PBEsol, and then, with r²SCAN, the best at each charge that the defect held. A relaxation stops, often at its first step in the second functional, once it is predicted to gain under 4 meV more in the first or 8 meV in the second, and that gain is counted. One that runs out of steps may have up to 50 meV left. The size correction (after Kumagai and Oba) uses a static permittivity of 27 to 31 by axis.", "H₂ is taken as no richer than at 1000 K and 1 bar, and all else is at 0 K.", "Only its likeliest places were calculated, so a lower one may have been missed. Only the nearest neighbours are listed, so longer bonds may be left out.", "The remaining notes are on the crystal's structure and ground state.", "In an intermetallic compound, boride, carbide or silicide of a transition metal, the gap in r²SCAN can be too wide as well as too narrow."], "structure": {"cell": {"a": 6.483, "c": 6.788}, "sites": [["Os", "4f", 0.161, 0.161, 0], ["Ga", "4c", 0, 0.5, 0], ["Ga", "8j", 0.3456, 0.3456, 0.266]], "relaxed_in": "r²SCAN", "starting_structure": "a calculated one from the Materials Project"}, "values": {"host_band_gap_eV": 1.15, "stable_charges": [1, -1], "transition_levels": [{"charges": "+1/-1", "above_valence_band_eV": 0.86, "below_conduction_band_eV": 0.28}], "formation_energy_with_fermi_level_at_valence_band_top_eV": {"+1": 0.49, "-1": 2.22}, "formation_energy_with_fermi_level_in_mid_gap_eV": 1.06, "growth_for_these_energies": {"favours_the_defect": "most", "chemical_potentials_from_elements_at_0_K_eV": {"H": -0.71}, "in_equilibrium_with": ["H₂ gas at 1000 K and 1 bar"]}}, "ground_state": {"method": "r²SCAN", "program": "our DFT code", "energy_above_hull_meV_per_atom": 0, "magnetic_order": "none"}, "notes_on_the_results": {"notes": ["Aligned by the mean electrostatic potential, HSE06's valence-band top lies 0.15 eV below r²SCAN's, and its conduction-band bottom 0.10 eV above r²SCAN's, whose gap is 0.89 eV with the supercell's settings. These values leave out spin–orbit coupling, which hardly changes the ground state's gap. Unless it is said below, a deep level stays put while those edges move, so its depth changes by that edge's shift.", "The level (+1/−1) takes more than one electron at once (negative U), and there the charge 0 lies 0.27 eV higher by a hydrogen-like estimate.", "At a charge of +1, it has 1 Os at 1.66 Å. At a charge of −1, it has 4 Ga at 1.95 to 2.33 Å."]}, "run_times": {"this_property": ["Our DFT code, r²SCAN single point (16 atoms, 36 k-points): 8 s on 4 vCPUs (AMD EPYC).", "Our DFT code, HSE06 single point with band energies (16 atoms, 54 k-points, bands at 4 k-points): 3.7 min on 16 vCPUs (Intel Xeon).", "Our DFT code, r²SCAN single point with band energies (16 atoms, 5×5×5 k-mesh, bands at 4 k-points): 21 s on 4 vCPUs (Intel Xeon).", "Our DFT code, r²SCAN DFPT Γ-point phonons, permittivity and Born charges with their ground state (16 atoms, 5×5×5 k-mesh, further k-points of its own for the field's response): 2.9 min on 16 vCPUs (Intel Xeon).", "pydefect, finite-size charge corrections, 10 runs: 1 to 2 s each on 4 vCPUs (AMD EPYC), summing to 19 s.", "Its runs, timed or not, include those on the perfect crystal, and any on an element, but not those behind its hull of competing phases."]}}